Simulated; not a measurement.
{"formula": "Y3Pd3InAl2", "space_group": "Amm2", "property": "relaxed structure and formation energy", "method": {"name": "r²SCAN", "program": "dft", "known_error": "On alloys and other crystals with few anions or none in our tests, it missed measured formation enthalpies by 0.05 eV per atom and volumes by 1.5% on average. Its competing phases and elements may have used any of our builds. Put on one zero, their energies agreed within 0.13 meV per atom in nine of ten, but about one magnetic run in fifty ended in another state."}, "notes": ["A learned potential took the relaxation's first steps, and DFT finished it. No distortion of lower symmetry was looked for, except any that an order of spins or orbitals brings, so the crystal may be unstable against one.", "The hull is built from a list of measured and predicted phases of these elements, in the same method. Most of those were relaxed by a learned potential and then loosely by DFT, which in a few left the potential's cell as it was.", "In our tests the cohesive energies of 22 transition metals missed by 0.4 eV per atom on average, and a compound carries its elements' errors in proportion.", "The states at the Fermi level are averaged over about 0.1 eV.", "A label such as Y1 counts that element's sites, in the structure's order.", "Our list of phases has no other structure of this formula, so none was compared."], "structure": {"cell": {"a": 3.949, "b": 12.589, "c": 7.431}, "sites": [["Y", "2a", 0, 0, 0], ["Y", "4d", 0, 0.2087, 0.3821], ["Pd", "2a", 0, 0, 0.6106], ["Pd", "4e", 0.5, 0.1713, 0.082], ["In", "2b", 0.5, 0, 0.3436], ["Al", "4e", 0.5, 0.1208, 0.7114]], "relaxed_in": "r²SCAN", "before_relaxation": {"source": "a calculated one, made by putting other elements into a structure from the Materials Project or the Crystallography Open Database and relaxing it with the learned potential PET-OMat", "space_group": "Amm2", "cell": {"a": 3.819, "b": 12.893, "c": 7.601}, "sites": [["Y", "2a", 0, 0, 0], ["Y", "4d", 0, 0.2076, 0.3859], ["Pd", "2a", 0, 0, 0.6138], ["Pd", "4e", 0.5, 0.171, 0.0851], ["In", "2b", 0.5, 0, 0.3412], ["Al", "4e", 0.5, 0.1251, 0.7171]]}}, "values": {"formation_energy_eV_per_atom": -0.9, "energy_above_hull_meV_per_atom": 12, "cohesive_energy_eV_per_atom": 4.7, "band_gap_eV": 0.0, "states_at_fermi_level_per_eV_per_atom": 0.66, "unenhanced_sommerfeld_coefficient_mJ_per_K2_per_mol_of_atoms": 1.56, "density_g_per_cm3": 6.78, "volume_Å3_per_atom": 20.53, "magnetic_order": "none", "dimensions_of_bonding": 3, "is_polar": true, "nearest_neighbours_Å": {"Pd–Al": 2.6, "Pd–In": 2.8, "Y–Pd": 2.89}, "neighbours": {"Y1": "5 Pd (1 at 2.89 and 4 at 2.99 Å), 2 In at 3.23 Å and 4 Al at 3.29 Å", "Y2": "5 Pd (2 at 2.90, 2 at 3.02 and 1 at 3.13 Å), 4 Al (2 at 3.18 and 2 at 3.33 Å) and 2 In at 3.30 Å", "Pd1": "4 Al at 2.60 Å, 2 In at 2.80 Å and 3 Y (1 at 2.89 and 2 at 3.13 Å)", "Pd2": "2 Al at 2.79 and 2.83 Å, 6 Y (2 at 2.90, 2 at 2.99 and 2 at 3.02 Å) and 1 In at 2.90 Å", "In": "4 Pd (2 at 2.80 and 2 at 2.90 Å), 2 Al at 3.13 Å and 6 Y (2 at 3.23 and 4 at 3.30 Å)", "Al": "4 Pd (2 at 2.60, 1 at 2.79 and 1 at 2.83 Å), 1 Al at 3.04 Å, 1 In at 3.13 Å and 6 Y (2 at 3.18, 2 at 3.29 and 2 at 3.33 Å)"}, "shortest_distances_of_other_pairs_Å": {"Y–Y": 3.77, "Pd–Pd": 3.95, "In–In": 3.95}, "lowest_mixture_of_other_formulas": [{"formula": "YPdAl", "space_group": "Pnma", "share_of_atoms": 0.667, "formation_energy_eV_per_atom": -0.916, "structure_is_from": "the Materials Project"}, {"formula": "YPdIn", "space_group": "P-62m", "share_of_atoms": 0.333, "formation_energy_eV_per_atom": -0.903, "structure_is_from": "the Materials Project"}], "energy_above_that_mixture_meV_per_atom": 12}, "notes_on_the_results": {"notes": ["The formation energy is relative to hcp Y (ferromagnetic in r²SCAN, unlike the real metal; the moments lower that metal by about 40 meV per Y atom), fcc Pd (ferromagnetic in r²SCAN, unlike the real metal; the moments lower that metal by about 10 meV per Pd atom), tetragonal In and fcc Al.", "No lower state came from starting with parallel or opposed spins."]}, "run_times": {"relaxation_and_ground_state": ["The learned potential PET-MAD, first guess at the structure, which DFT may not use (9 atoms): 19 s on 4 vCPUs (AMD EPYC).", "r²SCAN single point, 9 runs (9 atoms): from 9 s (180 k-points, light settings) to 28 s (180 k-points, spin-polarised, light settings) on 4 vCPUs (AMD EPYC), summing to 3.0 min.", "r²SCAN single point, 5 runs (spin-polarised, light settings): from 11 s (9 atoms, 180 k-points) to 20 s (18 atoms, 5×5×5 k-mesh) on 16 vCPUs (AMD EPYC), summing to 83 s.", "r²SCAN relaxation (9 atoms, 224 k-points, 7 steps): 14 s on 16 vCPUs (AMD EPYC).", "r²SCAN single point with band energies (9 atoms, 240 k-points, bands at 198 k-points): 17 s on 16 vCPUs (AMD EPYC).", "Together these used 44 vCPU-minutes."]}}